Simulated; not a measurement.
{"formula": "CaAg2SnS4", "space_group": "I-42m", "property": "Seebeck coefficient against doping and temperature", "of": {"carriers": "electrons"}, "method": {"name": "Boltzmann equation at a constant relaxation time, on HSE06's bands with spin–orbit coupling, as our own script fitted them to its levels and r²SCAN's", "program": "The DFT code and BoltzTraP2 26.3.1", "known_error": "In our only tests with gaps over 1 eV in r²SCAN, on three oxides and TiCoSb, whose gaps reach 2.2 eV, it fell short of all 14 measured coefficients, typically by a third."}, "notes": ["BoltzTraP2 interpolated the bands from 161 k-points that symmetry leaves distinct, and misses further points near the edges by about 2 meV.", "Each mass is that of one parabolic band with as many electrons and the same conductivity or Seebeck coefficient.", "The values without an axis are for grains of all orientations side by side.", "While one sign of carrier conducts, the coefficient depends on how the relaxation time changes with energy, and not on its length. The second set of values has scattering in proportion to the density of states, which in doped crystals missed measurements by more, nearly always falling short, and sometimes had the wrong sign.", "The highest power factor is sought among the dopings of 10¹⁷ to 10²¹ per cm³ that give the coefficient the carriers' own sign, and leave the Fermi level within 0.5 eV of the gap.", "Doping only moves the Fermi level in the static crystal's bands, which is crude at 10²¹ per cm³. Phonon drag and polarons are left out, and whether the crystal can be so doped or so heated isn't calculated.", "The remaining notes are on the crystal's structure and ground state.", "r²SCAN+rVV10 puts Cu's and Ag's filled d levels too high, so such a compound's gap is typically 0.6 to 1.1 eV too narrow, and can close."], "caution": "Some of these results are doubtful; see the notes after them.", "structure": {"cell": {"a": 6.18, "c": 10.523}, "sites": [["Ag", "4d", 0, 0.5, 0.25], ["Ca", "2a", 0, 0, 0], ["Sn", "2b", 0, 0, 0.5], ["S", "8i", 0.2267, 0.2267, 0.3711]], "relaxed_in": "r²SCAN+rVV10", "starting_structure": "a calculated one, made by putting other elements into a structure from the Materials Project or the Crystallography Open Database and relaxing it with the learned potential PET-OMat"}, "values": {"net_doping_per_cm3": [1e+18, 1e+19, 1e+20, 1e+21], "seebeck_coefficient_microvolt_per_K": {"300 K": [-329, -149, -42, null], "600 K": [-422, -230, -82, null], "900 K": [-478, -283, -117, null]}, "seebeck_coefficient_with_scattering_by_density_of_states_microvolt_per_K": {"300 K": [-277, -106, -17, null], "600 K": [-365, -177, -39, null], "900 K": [-417, -224, -62, null]}, "seebeck_coefficient_by_axis_microvolt_per_K": {"a": {"300 K": [-329, -149, -42, null], "600 K": [-421, -230, -82, null], "900 K": [-478, -284, -117, null]}, "c": {"300 K": [-329, -149, -42, null], "600 K": [-422, -230, -82, null], "900 K": [-478, -283, -116, null]}}, "conductivity_over_relaxation_time_1e18_per_ohm_m_s": {"300 K": [0.097, 0.94, 7.7, null], "600 K": [0.089, 0.87, 7.4, null], "900 K": [0.082, 0.81, 7.0, null]}, "conductivity_over_relaxation_time_by_axis_1e18_per_ohm_m_s": {"a": {"300 K": [0.093, 0.9, 7.3, null], "600 K": [0.085, 0.84, 7.1, null], "900 K": [0.079, 0.77, 6.7, null]}, "c": {"300 K": [0.1, 1.0, 8.3, null], "600 K": [0.096, 0.94, 8.0, null], "900 K": [0.089, 0.87, 7.5, null]}}, "fermi_level_above_the_conduction_band_bottom_eV": {"300 K": [-0.03, 0.05, 0.24, null], "600 K": [-0.12, 0.01, 0.23, null], "900 K": [-0.24, -0.05, 0.21, null]}, "conductivity_mass_in_electron_masses": {"300 K": [0.29, 0.3, 0.37, null], "600 K": [0.32, 0.32, 0.38, null], "900 K": [0.34, 0.35, 0.4, null]}, "seebeck_mass_in_electron_masses": {"300 K": [0.28, 0.28, 0.3, null], "600 K": [0.29, 0.29, 0.31, null], "900 K": [0.3, 0.3, 0.31, null]}, "highest_power_factor_over_relaxation_time_1e10_W_per_m_K2_s": {"300 K": 2.1, "600 K": 5.6, "900 K": 9.8}, "doping_at_that_power_factor_per_cm3": {"300 K": 1e+19, "600 K": 4e+19, "900 K": 7e+19}, "seebeck_coefficient_at_that_power_factor_microvolt_per_K": {"300 K": -131, "600 K": -136, "900 K": -143}, "gap_of_these_bands_eV": 2.1}, "ground_state": {"method": "r²SCAN+rVV10", "program": "dft", "energy_above_hull_meV_per_atom": 80, "magnetic_order": "none"}, "notes_on_the_results": {"notes": ["The bands are r²SCAN's, corrected by a fit to HSE06's own levels at 53 k-points. Near the edges the fit misses a point that is left out of it by about 4 meV, on average.", "The bands have a gap of 2.10 eV, against a gap of 1.41 eV in r²SCAN with spin–orbit coupling.", "Within 0.3 eV of their bottom, the conduction bands have minima at Γ (one valley).", "A null Seebeck coefficient at one doping is where the Fermi level would lie over 0.5 eV beyond the gap, which wasn't calculated."]}, "run_times": {"this_property": ["r²SCAN single point, 2 runs (8 atoms): 3 s (75 k-points) and 10 s (200 k-points) on 4 vCPUs.", "r²SCAN single point with band energies, 3 runs (8 atoms, 75 k-points): from 6 s (bands at 14 k-points) to 21 s (bands at 50 k-points) on 4 vCPUs, summing to 34 s.", "r²SCAN+SOC single point with band energies, 3 runs (8 atoms, 75 k-points): from 13 s (bands at 27 k-points) to 41 s (bands at 123 k-points) on 16 vCPUs, summing to 69 s.", "r²SCAN+SOC single point with band energies, 2 runs (8 atoms, 75 k-points, bands at 5 k-points): 41 to 50 s each on 4 vCPUs (Intel Xeon).", "Gaussian-process model of a hybrid's correction to the bands, 3 runs: 2 to 3 s each on 4 vCPUs (Intel Xeon), summing to 8 s.", "HSE06+SOC single point with band energies, 2 runs (8 atoms, 16 k-points, light settings): 2.8 min (bands at 20 k-points) and 3.1 min (bands at 28 k-points) on 16 vCPUs (Intel Xeon).", "BoltzTraP2, band interpolation and Boltzmann transport (8 atoms, 12 bands, 161 irreducible k-points): 6 s on 4 vCPUs (Intel Xeon).", "BoltzTraP2, band interpolation and search for valleys (8 atoms, 12 bands, 161 irreducible k-points): 3 s on 4 vCPUs (Intel Xeon).", "Together these used 2.0 vCPU-hours."]}}